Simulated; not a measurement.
{"formula": "LiCrS2", "space_group": "P-3m1", "property": "magnetic ground state among collinear orders", "method": {"name": "r²SCAN", "program": "dft", "known_error": "On insulators without a U in our tests, it told rightly whether a magnet has a net moment or is an antiferromagnet in 124 of 135, missed measured ordered moments by 0.4 μB on average, and gave an order to 9 of 22 that really have none. Its competing phases and elements may have used one too. Put on one zero, their energies agreed within 0.13 meV per atom in nine of ten, but about one magnetic run in fifty ended in another state."}, "notes": ["The moments are spins alone, and a site's is that within a sphere whose radius is about 0.4 of its atom's shortest bond."], "caution": "Some of these results are doubtful; see the notes after them.", "values": {"magnetic_order": "antiferromagnetic", "kind_of_order_is_decided_in_this_method": true, "net_moment_μB_per_formula_unit": 0.0, "site_moments_μB": {"Cr": [2.72, -2.72], "S": [0.06, -0.06, 0.01, -0.01]}, "list_of_orders": [{"order": "the ground state's order (spins opposed in 1/3 of the Cr–Cr pairs at 3.50 Å, all at 5.99 Å and 2/3 at 6.06 Å)", "energy_meV_per_magnetic_atom": -4.7}, {"order": "spins opposed in 2/3 of the Cr–Cr pairs at 3.50 Å, all at 5.99 Å and 1/3 at 6.06 Å", "energy_meV_per_magnetic_atom": -1.7}, {"order": "spins opposed in none of the Cr–Cr pairs at 3.50 Å, all at 5.99 Å and none at 6.06 Å", "energy_meV_per_magnetic_atom": -1.0}, {"order": "spins opposed in 2/3 of the Cr–Cr pairs at 3.50 Å, none at 5.99 Å and 1/3 at 6.06 Å", "energy_meV_per_magnetic_atom": -0.6}, {"order": "parallel spins", "energy_meV_per_magnetic_atom": 0}]}, "structure": {"cell": {"a": 3.479, "c": 6.01}, "sites": [["Li", "1a", 0, 0, 0], ["Cr", "1b", 0, 0, 0.5], ["S", "2d", "1/3", "2/3", 0.2762]], "relaxed_in": "r²SCAN", "starting_structure": "a measured one from the Crystallography Open Database"}, "measured": ["The measured magnetic order is antiferromagnetic, in a 120° pattern, at low temperature (quoted by Rasch et al., arXiv:0907.4850, 2009).", "The measured ordered moment of its Cr atoms is 2.26 μB, by neutron scattering (quoted by Ushakov et al., arXiv:1210.1337, 2012).", "A real order can be non-collinear, or repeat over a longer distance than any of the few arrangements that are calculated.", "An ordered moment that is measured by neutrons includes the orbital part, and in an antiferromagnet is lowered by zero-point fluctuations of the spins, while a calculated one is the spin within a sphere."], "ground_state": {"method": "r²SCAN", "program": "dft", "energy_above_hull_meV_per_atom": 0}, "notes_on_the_results": {"notes": ["By their coarse meshes of k-points, the list's energies can be several meV off.", "Spins are opposed in 1/3 of the Cr–Cr pairs at 3.48 Å. The spins form (012) layers 2.1 Å apart, two up and two down.", "This is the lowest state found from eight collinear starts. The list's distances and energies, per Cr, are from rougher runs with fewer k-points, on the structure relaxed from parallel spins. With the two compared states relaxed and with the full k-points, this state lies 12.2 meV per Cr below parallel spins. The list leaves out further states, from +6.2 up.", "In its magnetic order, a distortion strains the crystal by up to 0.5% and shifts atoms by up to 0.03 Å, which is averaged out in the structure that is given.", "Without a U, the gap in r²SCAN of a compound with moments on an open d shell can be several times too narrow."]}}